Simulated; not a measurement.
{"formula": "LiMg2Ga", "space_group": "Fm-3m", "property": "dilute substitutional solute", "of": {"solute": "Cu"}, "method": {"name": "r²SCAN supercell, relaxed in a fixed cell and corrected for its strain", "program": "dft", "known_error": "In pure non-magnetic metals, plain r²SCAN missed 22 measured heats of solution by 0.13 eV on average and up to 0.5, 32 changes of volume by 0.6 Å³ and up to 3.8, with transition metals' the worst, and 18 bindings with a vacancy by 0.07 eV and up to 0.2, and all three heats at saturation were 0.3 to 0.7 eV too high; no compound was checked."}, "notes": ["One atom of Cu took the place of one of Ga or Li or Mg in a supercell of 48 atoms that repeats every 9.4 Å, and the atoms were relaxed in the fixed cell. Each of three unlike sites was calculated.", "Only the kinds of vacancy beside the solute were calculated, and the host's commonest may be another."], "values": {"replaces": "Ga", "heat_of_solution_from_its_element_eV": -0.39, "chemical_potential_of_the_replaced_atom_for_that_heat_from_its_element_eV": -0.6, "heat_of_solution_at_saturation_eV": -0.11, "change_of_volume_Å3_per_solute_atom": -6.7, "strongest_binding_with_a_neighbouring_vacancy_eV": -0.06, "that_vacancy_is_of": "Li"}, "structure": {"cell": {"a": 6.616}, "sites": [["Li", "4a", 0, 0, 0], ["Mg", "8c", 0.25, 0.25, 0.25], ["Ga", "4b", 0.5, 0.5, 0.5]], "relaxed_in": "r²SCAN", "starting_structure": "a measured one from the Crystallography Open Database"}, "ground_state": {"method": "r²SCAN", "program": "dft", "energy_above_hull_meV_per_atom": 3, "magnetic_order": "none"}, "notes_on_the_results": {"notes": ["Its heat of solution on Ga is −0.39 eV, counted from fcc Cu (space group Fm-3m), so dissolving it gives off heat. That is for the growth of the host that favours the solute most, with a chemical potential, counted from the element at 0 K, of −0.60 eV for Ga, in equilibrium with elemental Mg, solid Li₃Mg₄Ga₂ from Alexandria and solid LiMg₄Ga₂ from Alexandria. The heat would be 0.18 eV on Li and 0.21 eV on Mg, in the growth that favours each. At saturation the heat on Ga is −0.11 eV, with chemical potentials, counted from the elements at 0 K, of −0.28 eV for Cu and −0.60 eV for Ga, in equilibrium with solid Li₃Mg₄Ga₂ from Alexandria, solid LiMg₄Ga₂ from Alexandria and solid Mg₂Cu from the Materials Project. That heat depends on how stable solid Li₃Mg₄Ga₂ and solid LiMg₄Ga₂ really are, for which only a predicted structure was used. With little or no cost even then, it may dissolve far beyond the dilute limit, or form a compound that isn't listed.", "With the Cu on Ga, relaxing moves the nearest atoms: 8 Mg by 0.11 Å inwards; 6 Li by 0.01 Å outwards. The Cu stays on the site, and as nearest neighbours has 8 Mg at 2.76 Å and 6 Li at 3.32 Å. By the cell's stress and the host's bulk modulus, each atom of Cu would shrink the crystal by 6.7 Å³, or 37% of a mean atom's volume. The Cu has next to no moment.", "On Li the Cu would change the volume by −3.4 Å³, and has 8 Mg at 2.74 Å and 6 Ga at 3.38 Å. On Mg it would change the volume by −3.3 Å³, ends 1.00 Å off the site, and has 4 Li at 2.38 to 2.60 Å, 3 Ga at 2.58 to 2.63 Å and 3 Mg at 2.79 to 2.83 Å.", "Its binding energy with a vacancy of Li at 3.31 Å is −0.06 eV, so they repel. There the Cu, which is on Ga, moves 0.04 Å away from the empty site. With other neighbours it is −0.35 eV for Mg at 2.86 Å. Each is counted from the solute and the vacancy in cells of their own, with every cell corrected for its strain. A lone vacancy takes −0.33 eV on Mg and −0.24 eV on Li, in the growth for which the heat of solution is given.", "No site between the atoms was calculated. Each cell was relaxed again after the Cu, or a lone vacancy's neighbour, had been pushed 0.3 Å off its place, so that no symmetry could hold it. That lowered the cell's energy by 0.05 eV for the lone Cu on Mg, and the results above are for that form. A lower form may still have been missed. Zero-point motion and the entropy of vibrations are left out."]}, "run_times": {"this_property": ["Choice of a supercell: 4 s on 16 vCPUs (Intel Xeon).", "r²SCAN single point, 3 runs (4 atoms, 12×12×12 k-mesh): 4 to 5 s each on 4 vCPUs (Intel Xeon), summing to 13 s.", "r²SCAN single point, 14 runs: from 39 s (47 atoms, 144 k-points) to 13 min (48 atoms, 144 k-points, spin-polarised) on 16 vCPUs, summing to 36 min.", "r²SCAN relaxation in a fixed cell, 23 runs (18 k-points): from 10 s (48 atoms, 3 steps) to 2.3 min (48 atoms, spin-polarised, 2 steps) on 16 vCPUs, summing to 16 min.", "Together these used 14 vCPU-hours.", "Its runs, timed or not, include those on the perfect crystal, but not any shared ones behind its elements' energies and its competing phases."]}}